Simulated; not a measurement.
{"formula": "CrSnSe2", "space_group": "P1", "property": "refractive index and optical absorption", "method": {"name": "r²SCAN by independent particles, moved to HSE06's gap, without excitons, local fields, phonons or spin–orbit coupling", "program": "dft", "known_error": "We have no test on magnets, and in our tests on 54 other crystals with direct gaps over 1.2 eV, it missed the refractive index measured below the gap by 3% on average."}, "notes": ["In a magnet one shift for all transitions is crude, and those within an ion's own shell, which colour many such crystals, are missing.", "HSE06 can open a false gap in a magnetic chalcogenide, pnictide or intermetallic compound of V, Cr, Fe, Co or Ni that is really a metal, or make a real gap far too wide: in one of our tests three times the measured one.", "The onsets share the error of HSE06's gap. In our tests on 44 magnetic insulators of 3d metals, HSE06 missed the measured gap, mostly an edge of absorption, by 0.7 eV on average, and was usually too wide.", "The remaining notes are on the crystal's structure and ground state.", "r²SCAN can choose the wrong magnetic order, or give one to a crystal that really has none."], "caution": "The crystal's structure or ground state is in some doubt; see the notes after the results.", "structure": {"cell": {"a": 3.673, "b": 6.603, "c": 8.931, "alpha": 76.98, "beta": 78.25, "gamma": 73.91}, "sites": [["Cr", "1a", 0, 0, 0], ["Cr", "1a", 0.1145, 0.6026, 0.1653], ["Sn", "1a", 0.3087, 0.6487, 0.825], ["Sn", "1a", 0.6922, 0.1501, 0.4596], ["Se", "1a", 0.0412, 0.4525, 0.4612], ["Se", "1a", 0.4603, 0.8759, 0.2038], ["Se", "1a", 0.5813, 0.0361, 0.7984], ["Se", "1a", 0.7711, 0.389, 0.0631]], "relaxed_in": "r²SCAN", "starting_structure": "a calculated one from the Alexandria database"}, "values": {"refractive_index_at_long_wavelengths": 3.29, "electronic_permittivity": 10.8, "refractive_index_at_589_nm": 4.03, "refractive_index_at_589_nm_by_polarisation": {"at 17° from b": 3.98, "at 28° from c": 4.02, "at 9° from a": 4.12}, "birefringence_at_long_wavelengths": 0.124, "birefringence_at_589_nm": 0.148, "abbe_number": null, "onset_of_direct_absorption_at_1_per_μm_eV": 1.46, "onset_above_band_gap_eV": 0.25, "onset_of_direct_absorption_at_10_per_μm_eV": 1.85, "direct_absorption_at_589_nm_per_μm": 15, "efficiency_of_an_ideal_solar_cell_0.5_μm_thick_by_direct_absorption_percent": 25.8}, "ground_state": {"method": "r²SCAN", "program": "dft", "energy_above_hull_meV_per_atom": 117, "magnetic_order": "antiferromagnetic"}, "notes_on_the_results": {"notes": ["Every transition is moved up by 0.54 eV, which makes the least direct gap 1.40 eV, as in HSE06. The band gap in HSE06 is 1.21 eV, and without phonons nothing is absorbed between the two.", "The transition across r²SCAN's least direct gap is weak: its Kane energy 2|p|²/m is 0.11 eV, as a mean over polarisations. The first transition at that point whose mean Kane energy is 1 eV or more lies 1.75 eV higher.", "The polarisations' onsets lie close together: their spread, from where one reaches 1 per μm to where all do, is 0.08 eV.", "Up to 8 eV, the mean ε₂, smoothed by 0.1 eV, has a peak of 12 at 4.5 eV.", "Light of 589 nm lies above the direct gap, so the index there is the real part of a complex one, which we haven't tested and which can change fast with the wavelength. The mean index doesn't rise from 656 nm to 486, where it is 4.00 and 3.92, so it has no Abbe number.", "Sunlight (AM1.5G) offers 39.6 mA/cm² above the band gap of 1.21 eV, of which a film 500 nm thick on a mirror, with no reflection at its front, absorbs 31.0 by direct transitions. With only the radiative loss of a perfect absorber with that gap, a film's efficiency would be 25.8%.", "The remaining notes are on the crystal's structure and ground state.", "The crystal's relaxation began in space group Cm with 8 atoms in the primitive cell, and didn't keep that symmetry.", "Without a U, the gap in r²SCAN of a compound with moments on an open d shell can be several times too narrow."]}, "run_times": {"this_property": ["HSE06 single point with band energies (16 atoms, 24 k-points, bands at 10 k-points, spin-polarised): 2.0 min on 16 vCPUs (AMD EPYC).", "r²SCAN single point with independent-particle optics (16 atoms, 120 k-points, 213 bands, k·p interpolation between the k-points, spin-polarised): 2.4 min on 16 vCPUs (AMD EPYC).", "r²SCAN single point with independent-particle optics (16 atoms, 120 k-points, 1 k-point for the optics, 45 empty bands, spin-polarised): 79 s on 16 vCPUs (AMD EPYC).", "Together these used 91 vCPU-minutes."]}}